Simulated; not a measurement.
{"formula": "CaCuIn2", "space_group": "Cmcm", "property": "orbital make-up of the electronic states", "method": {"name": "r²SCAN, with Löwdin's projections of the states", "program": "our DFT code", "known_error": "In our tests on 61 crystals, our DFT code and VASP agreed within 0.05 eV on a centre and 1 point on a share nine times in ten, but another choice of orbitals often changes a share by 10 to 60% of itself, and typically moves a centre by 0.1 eV, or by 0.3 for an early metal's d and 0.7 for a metal's p."}, "notes": ["Our DFT code projects the states on free atoms' orbitals, made orthogonal by Löwdin's method, and our own script averages over energy, so counts and shares are approximate.", "A shell's centre is the mean energy of the middle 80% of its filled states, over all its element's atoms, and its marks are the means around their 10% and 90% points. Its count includes its share of the bonds, so a formally empty shell has one too.", "Energies are from the Fermi level, and states are counted down to −12 eV, or −17 for In 5s and In 5p. A shell may have gaps between its marks, so its centre is a mean and needn't be a level. Weight in a distant band can pull a mark far out, and the centre too.", "Densities of states are of both spins, and are converged to about 5%, except beside narrow peaks and in dips. Those at the Fermi level are averaged over about 0.1 eV, so beside a steep edge they take in its tail.", "The rest of the states lies in shells that aren't named, such as most elements' outer s, or in no orbital, as between the atoms. Most metals' empty p shells aren't projected on, so their neighbours' counts and shares take in part of that weight.", "The empty d shell of Ca is projected on for the shares, and not for the counts.", "The d shell of Ca is wide enough to take in part of the neighbours' states, so its weight at the Fermi level can be too high.", "These states are calculated without spin–orbit coupling, which would split In 5p."], "values": {"filled_shells": {"Cu 3d": {"electrons_per_atom": 9.7, "centre_eV": -3.31, "lower_mark_eV": -3.8, "upper_mark_eV": -2.7}, "In 5s": {"electrons_per_atom": 1.3, "centre_eV": -5.72, "lower_mark_eV": -8.3, "upper_mark_eV": -1.7}, "In 5p": {"electrons_per_atom": 2.6, "centre_eV": -2.73, "lower_mark_eV": -6.5, "upper_mark_eV": -0.6}}, "states_at_the_fermi_level_per_eV_per_atom": 0.28, "mean_states_per_eV_per_atom_in_ranges_from_the_fermi_level": {"−1.5 to 0 eV": 0.42, "−0.3 to 0 eV": 0.29, "0 to 0.3 eV": 0.31, "0 to 1.5 eV": 0.36}, "shares_at_the_fermi_level_percent": {"In 5p": 48, "Ca 3d": 28, "In 5s": 9, "Cu 3d": 4, "the rest": 11}, "states_at_the_fermi_level_per_eV_per_atom_of_its_element": {"Ca 3d": 0.31, "Cu 3d": 0.049, "In 5s": 0.05, "In 5p": 0.27}}, "structure": {"cell": {"a": 4.419, "b": 10.781, "c": 7.427}, "sites": [["Ca", "4c", 0, 0.0667, 0.25], ["Cu", "4c", 0, 0.7841, 0.25], ["In", "8f", 0, 0.3556, 0.0516]], "relaxed_in": "r²SCAN", "starting_structure": "a measured one from the Crystallography Open Database"}, "ground_state": {"method": "r²SCAN", "program": "our DFT code", "energy_above_hull_meV_per_atom": 39, "magnetic_order": "none"}, "notes_on_the_results": {"notes": ["Within 1.5 eV of the Fermi level the density of states, per eV and atom and averaged over about 0.1 eV, is highest (0.55) at the upper end of that range. Within 1.5 eV of the Fermi level it is lowest (0.28) at the Fermi level."]}, "run_times": {"this_property": ["Our DFT code, r²SCAN single point with density of states, 2 runs (8 atoms, 405 k-points, 2,304-point k-mesh for the density of states): 17 to 31 s each on 16 vCPUs (AMD EPYC).", "Of these, the runs added for the analysis of the shells used 8.3 vCPU-minutes.", "Of these, the runs added for the analysis of the Fermi level used 4.5 vCPU-minutes."]}}